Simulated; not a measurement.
{"formula": "Cs2NaGaCl6", "space_group": "P-3m1", "property": "refractive index and optical absorption", "method": {"name": "r²SCAN+rVV10 by independent particles, moved to HSE06's gap, without excitons, local fields, phonons or spin–orbit coupling", "program": "dft", "known_error": "In our tests on 54 crystals with direct gaps over 1.2 eV, it missed the refractive index measured below the gap by 3% on average, while Abbe numbers were about a quarter too high, and absorption near the edge was often only half the measured."}, "notes": ["The onsets rest on HSE06's gap, which is too narrow in such halides, and leave out excitons, which lower a real edge and so take back part of that error. In our tests on five, that gap lay from 1.5 eV under the measured edge of absorption to 0.3 above it.", "The remaining notes are on the crystal's structure and ground state.", "The gap of a halide in r²SCAN+rVV10 is typically 25 to 35% too narrow, by our tests."], "caution": "The crystal's structure or ground state is in some doubt; see the notes after the results.", "structure": {"cell": {"a": 7.149, "c": 6.375}, "sites": [["Cs", "2d", "1/3", "2/3", 0.2546], ["Na", "1a", 0, 0, 0], ["Ga", "1b", 0, 0, 0.5], ["Cl", "6i", 0.1586, 0.8414, 0.714]], "relaxed_in": "r²SCAN+rVV10", "starting_structure": "a calculated one from the Alexandria database"}, "values": {"refractive_index_at_long_wavelengths": 1.7, "electronic_permittivity": 2.9, "refractive_index_at_589_nm": 1.73, "refractive_index_at_589_nm_by_polarisation": {"across c": 1.73, "along c": 1.72}, "birefringence_at_long_wavelengths": 0.008, "birefringence_at_589_nm": 0.009, "abbe_number": 43, "onset_of_direct_absorption_at_1_per_μm_eV": 5.08, "onset_above_band_gap_eV": 0.27, "onset_of_direct_absorption_at_10_per_μm_eV": 5.67, "direct_absorption_at_589_nm_per_μm": 0, "efficiency_of_an_ideal_solar_cell_0.5_μm_thick_by_direct_absorption_percent": 0.0}, "ground_state": {"method": "r²SCAN+rVV10", "program": "dft", "energy_above_hull_meV_per_atom": 21, "magnetic_order": "none"}, "notes_on_the_results": {"notes": ["Every transition is moved up by 0.91 eV, which makes the least direct gap 4.81 eV, as in HSE06. That is also its band gap.", "The transition across r²SCAN+rVV10's least direct gap, at Γ, is forbidden or nearly so: its Kane energy 2|p|²/m is under 0.01 eV. The first transition at that point whose mean Kane energy is 1 eV or more lies 0.27 eV higher.", "Some polarisation reaches 1 per μm at 5.06 eV, and at 5.29 eV all of them do, a spread of 0.22 eV. By axis, it is first reached at 5.06 eV across c and 5.29 eV along c.", "Up to 12 eV, the mean ε₂, smoothed by 0.1 eV, has peaks of 0.85 at 5.9 eV, 4.0 at 8.2 eV, 4.0 at 9.2 eV and 4.1 at 11.2 eV.", "The remaining notes are on the crystal's structure and ground state.", "Another structure of this formula, one from the Materials Project in space group Fm-3m, lies 15 meV per atom below the crystal."]}, "run_times": {"this_property": ["HSE06 single point with band energies (10 atoms, 3×3×3 k-mesh, bands at 4 k-points): 25 s on 16 vCPUs (Intel Xeon).", "r²SCAN+rVV10 single point with independent-particle optics (10 atoms, 80 k-points, 92 bands, k·p interpolation between the k-points): 42 s on 4 vCPUs (Intel Xeon).", "r²SCAN+rVV10 single point with independent-particle optics (10 atoms, 80 k-points, 1 k-point for the optics, 25 empty bands): 26 s on 4 vCPUs (Intel Xeon).", "Together these used 11 vCPU-minutes."]}}